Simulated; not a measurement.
{"formula": "Zr7Pd3", "space_group": "P6_3mc", "property": "electric field gradients and quadrupole couplings", "method": {"name": "r²SCAN", "program": "our DFT code", "known_error": "In our tests on 74 crystals, 83 quadrupole couplings of various elements lay typically 10% from the measured ones, and within 25% four times in five, though small ones can be far off."}, "notes": ["The gradients are for atoms at rest. Vzz is the tensor's principal value of largest size. A coupling is the size of eQVzz/h, for the isotope's tabulated quadrupole moment Q (Stone, IAEA, INDC(NDS)-0833, 2021). A site's number counts its element's sites in the structure's order.", "The gradient at Pd is what is left of large parts that cancel. In our repeats of gradients over 0.3 × 10²¹ V/m² that passed our other checks, our DFT code's and VASP's sizes differed by over a quarter at 3 of 36 sites of Pd and 12 of 55 of Pt."], "caution": "Some of these results are doubtful; see the notes after them.", "structure": {"cell": {"a": 9.122, "c": 5.919}, "sites": [["Zr", "2b", "1/3", "2/3", 0], ["Zr", "6c", 0.1332, 0.8668, 0.1246], ["Zr", "6c", 0.4585, 0.5415, 0.4085], ["Pd", "6c", 0.1911, 0.8089, 0.689]], "relaxed_in": "r²SCAN", "starting_structure": "a calculated one from the Alexandria database"}, "values": {"sites": {"Zr1": {"Vzz_1e21_V_per_m2": 1.18, "asymmetry": 0.0, "isotope": "91Zr", "quadrupole_coupling_size_MHz": 5.03, "highest_NQR_line_MHz": 1.51}, "Zr2": {"Vzz_1e21_V_per_m2": -7.23, "asymmetry": 0.77, "isotope": "91Zr", "quadrupole_coupling_size_MHz": 30.8, "highest_NQR_line_MHz": 8.45}, "Zr3": {"Vzz_1e21_V_per_m2": 4.01, "asymmetry": 0.66, "isotope": "91Zr", "quadrupole_coupling_size_MHz": 17.1, "highest_NQR_line_MHz": 4.78}, "Pd": {"Vzz_1e21_V_per_m2": 16.6, "asymmetry": 0.3, "Vzz_axis": "at 49° to its shortest bond (to Zr)", "isotope": "105Pd", "quadrupole_coupling_size_MHz": 264, "highest_NQR_line_MHz": 77.9}}}, "ground_state": {"method": "r²SCAN", "program": "our DFT code", "energy_above_hull_meV_per_atom": 55, "magnetic_order": "none"}, "notes_on_the_results": {"notes": ["By Löwdin's projections, Pd's d orbitals hold 9.16 electrons, and dxy + dx²−y² − (dxz + dyz)/2 − dz² is 0.00, with z along the axis of Vzz. These counts move charge from anions to cations, so they compare only between sites with like neighbours, and to about 0.03 electron. A positive imbalance makes Vzz more positive, but uneven p orbitals, which aren't counted, often outweigh it.", "At Zr1, Zr2 and Zr3, a coarser mesh of k-points may change the gradient by up to a quarter, or by 0.04 × 10²¹ V/m² where it is small."]}, "run_times": {"this_property": ["Our DFT code, r²SCAN single point with electric field gradients, 2 runs (20 atoms): 41 s (324 k-points) and 55 s (539 k-points) on 16 vCPUs (Intel Xeon).", "Our DFT code, r²SCAN single point (20 atoms, 324 k-points): 22 s on 16 vCPUs (AMD EPYC).", "Together these used 31 vCPU-minutes."]}}